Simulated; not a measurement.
{"formula": "Sr2Au3Si", "space_group": "Pmm2", "property": "surface energy and work function", "of": {"face": "(0 1 0)", "termination": "half a plane of SrAu2, with SrAuSi at 2.27 Å beneath it as cut"}, "method": {"name": "r²SCAN on a slab", "program": "dft"}, "notes": ["The cut leaves half of one plane on each side, and a face that ends in a whole plane can have very different values.", "The cut breaks 24.5 Sr–Au (3.21 to 3.47 Å), 6.1 Sr–Si (3.42 Å), 3.1 Au–Au (2.80 Å) and 3.1 Au–Si (2.47 Å) bonds per nm², for the two new faces together.", "The slab is bare and stoichiometric. A learned potential (PET-OMat) chose its cut and starting positions, from which r²SCAN relaxed it.", "The values leave out spin–orbit coupling."], "caution": "Some of these results are doubtful; see the notes after them.", "values": {"surface_energy_J_per_m2": null, "work_function_eV": null}, "structure": {"cell": {"a": 4.137, "b": 4.548, "c": 7.907}, "sites": [["Sr", "1a", 0, 0, 0], ["Sr", "1b", 0, 0.5, 0.4862], ["Au", "1c", 0.5, 0, 0.332], ["Au", "1c", 0.5, 0, 0.6898], ["Au", "1d", 0.5, 0.5, 0.1251], ["Si", "1d", 0.5, 0.5, 0.8103]], "relaxed_in": "r²SCAN", "starting_structure": "a calculated one from the Alexandria database", "slab": {"atoms": 48, "thickness_A": 18.2, "surface_cell": {"a": 7.91, "b": 8.27, "gamma": 90.0}}}, "ground_state": {"method": "r²SCAN", "program": "dft", "energy_above_hull_meV_per_atom": 31, "magnetic_order": "none"}, "notes_on_the_results": {"notes": ["More than 3.5 Å below the face, neighbouring atoms move 0.5 Å against each other as the slab relaxes, so it may no longer be a piece of this crystal. So its figures are unreliable, and none is given as a value."], "on_the_method": {"known_error": "None applies, since it gives no value."}}, "run_times": {"this_property": ["The learned potential PET-OMat, first guess at the structure, which DFT may not use (6 atoms): 8 s on 4 vCPUs (AMD EPYC).", "The learned potential PET-OMat, screening and relaxations of candidate slabs, 3 runs (at most 112 atoms): from 37 s (1 face) to 2.6 min (12 faces) on 16 vCPUs (AMD EPYC), summing to 4.2 min.", "r²SCAN relaxation in a fixed cell, 5 runs (cell with vacuum): from 15 s (12 atoms, 72 k-points, 4 steps) to 5.2 min (60 atoms, 18 k-points, 7 steps) on 16 vCPUs, summing to 13 min.", "r²SCAN single point, 9 runs: from 12 s (6 atoms, 1,512 k-points) to 4.6 min (48 atoms, 49 k-points, cell with vacuum) on 16 vCPUs, summing to 17 min.", "Together these used 9.0 vCPU-hours.", "These runs were for 5 cuts of its faces together."]}}